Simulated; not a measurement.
{"reaction": "Al(NEtMe)3 + H2S → Al(NEtMe)2(SH) + HNEtMe", "what": "Exchange of NEtMe in tris(ethylmethylamido)aluminium with H2S, in the gas", "ligands": {"NEtMe": "ethylmethylamido", "SH": "sulfanyl"}, "about": "Each species is calculated as one uncharged molecule in vacuum, in its lowest form found, whatever its form in a real solid, liquid or vapour. Molecules are chosen to fill series, and some have never been made.", "series": ["Exchange of NEtMe in M(NEtMe)3 with H2S, in the gas", "Exchange of X in AlX3 with H2S, in the gas", "Exchange of NEtMe in Al(NEtMe)3 with a co-reactant, in the gas"], "method": {"program": "The DFT code, in Gaussian basis sets, with all electrons and scalar relativity (X2C).", "structures": "Shapes, conformers and spins were searched with the learned potential OrbMol-v2. The lowest few of each spin were then relaxed in PBE0-D3(BJ), which also gave the harmonic vibrations. That used x2c-TZVPPall on C and H, and the energies' basis on other atoms.", "energies": "Single points on those structures, each with a search for lower electronic states, in x2c-TZVPPall (quadruple zeta from K on) with added diffuse functions, and with no counterpoise correction. Open shells are unrestricted, and so is a singlet where that lowers it. Each species has the spin that is lowest in ωB97M-V, which is the main method. ωB97M(2) is a double hybrid.", "CCSD(T)": "On restricted Hartree–Fock orbitals, in x2c-TZVPPall, plus MP2's change on going to x2c-QZVPPall with added diffuse functions. Hf to Hg instead have cc-pwCVTZ-PP and cc-pwCVQZ-PP, with core potentials. The valence is correlated, with any shells just under it, and the rest is frozen. It isn't extrapolated to a complete basis.", "thermal_terms": "An ideal gas at 1 bar, of rigid rotors with PBE0-D3(BJ)'s unscaled harmonic vibrations. The entropy of modes under about 100 cm⁻¹ is damped by Grimme's formula. Only one conformer counts, so entropies and free energies of floppy molecules are rough. All the methods share these terms, and the spin–orbit shift.", "charges_and_bond_orders": "Intrinsic charges and spin populations come from the DFT code's own form of intrinsic atomic orbitals, and bond orders are Wiberg–Mayer indices in similar orbitals.", "spin_orbit_coupling": "Only degenerate radicals' first-order lowering is counted, from their PBE0 orbitals, or for a free atom from the DFT code's built-in PBE atom."}, "check_against_measurements": "This reaction counts as unchecked, as the check had too few cases like it. On 30 measured exchange enthalpies (nearly all the mean, per ligand, of replacing all of a centre's halides, methyls or hydrides with HF or water), ωB97M-V is off by a mean of 5 kJ/mol (11%), and passes the marks that were set beforehand.", "check_of_the_search": "Of 139 random reactions that were searched again, with 2.5 times the effort and other random starts, 0 of 263 species and 2 of 32 saddles came out over 4 kJ/mol lower. The largest fall in a barrier was 41 kJ/mol (13%). The reaction enthalpies moved by a mean of 0.1 kJ/mol (0.04%). That leaves out 1 whose repeat hadn't ended.", "products_less_reactants": {"enthalpy_at_298_K_kJ_per_mol": {"ωB97M-V": -30.3, "PBE0-D3(BJ)": -37.5, "r²SCAN-D4": -34.0, "ωB97M(2)": -32.4, "CCSD(T)": -30.3}, "agreement": "The 5 values agree on its sign. They span 7 kJ/mol, or 24% of ωB97M-V's.", "its_parts_kJ_per_mol": {"ωB97M-V electronic energy": -39.9, "spin–orbit shift": 0.0, "PBE0-D3(BJ) zero-point energy": 12.5, "heating to 298 K": -2.9}, "PBE0-D3(BJ)_entropy_at_298_K_J_per_mol_K": 34, "ωB97M-V_Gibbs_energy_at_1_bar_kJ_per_mol": {"298 K": -40, "500 K": -48, "700 K": -57}, "D3(BJ)_dispersion's_part_of_PBE0's_value_kJ_per_mol": 8.1}, "barrier": {"path": "One step, in the reactant's spin, in which one molecule of the co-reactant binds to the centre, and passes a hydrogen to the leaving ligand's donor atom. No other mechanism was searched, and one may be faster. Any complex of the two reactants isn't calculated here. Where a Lewis acid meets a base such as NH3 or H2O, the barrier from their complex can be higher by 100 kJ/mol or more.", "search": "It's the lowest found in 48 tries with the learned potential OrbMol-v2, refined in PBE0-D3(BJ). It was followed downhill to both sides in PBE0-D3(BJ) too.", "check_against_measurements": "This kind of step is unchecked, as the check had no such case. A check on 9 measured activation energies (of β-hydride elimination from alkyls of B, Al and Ga, and of the decay of SiH4, Si2H6 and GeH4) missed its marks, as only 5 gave a saddle in PBE0. With ωB97M-V added for such saddles, 9 of the same cases give one, and ωB97M-V is off by a mean of 10 kJ/mol (6.3%), and most on Si2H6, whose saddle lies under its products. Its changes between like molecules are 83% off, and too few are clear for a verdict.", "notes": ["The saddle lies below the separate reactants, which first bind to each other."], "from_the_separate_reactants_to_the_saddle_without_tunnelling": {"enthalpy_at_298_K_kJ_per_mol": {"ωB97M-V": -12.8, "PBE0-D3(BJ)": -27.2, "r²SCAN-D4": -27.4, "ωB97M(2)": -10.2, "CCSD(T)": -9.9}, "agreement": "The 5 values agree on its sign. They span 18 kJ/mol, or 137% of ωB97M-V's.", "its_parts_kJ_per_mol": {"ωB97M-V electronic energy": -11.5, "spin–orbit shift": 0.0, "PBE0-D3(BJ) zero-point energy": 1.8, "heating to 298 K": -3.1}, "PBE0-D3(BJ)_entropy_at_298_K_J_per_mol_K": -157, "ωB97M-V_Gibbs_energy_at_1_bar_kJ_per_mol": {"298 K": 34, "500 K": 68, "700 K": 101}, "D3(BJ)_dispersion's_part_of_PBE0's_value_kJ_per_mol": -19.9}, "saddle_in_PBE0-D3(BJ)": {"imaginary_wavenumber_cm⁻¹": 185, "breaking": [{"bond": "S–H", "length_Å": 1.427, "order": 0.76}, {"bond": "Al–N", "length_Å": 1.845, "order": 0.66}], "forming": [{"bond": "N–H", "length_Å": 1.782, "order": 0.15}, {"bond": "Al–S", "length_Å": 2.639, "order": 0.32}], "moving_hydrogen's_intrinsic_charge_e": 0.17, "centre's_intrinsic_charge_e": 1.11, "atoms_Å": "Al 0.000 0.000 0.000; C -3.380 -0.942 0.863; C -2.767 -0.561 -0.476; N -1.397 -1.009 -0.657; C -1.287 -2.436 -0.866; H -4.407 -0.577 0.938; H -2.805 -0.503 1.682; H -3.402 -2.024 1.005; H -2.792 0.527 -0.574; H -3.388 -0.963 -1.289; H -0.256 -2.706 -1.107; H -1.921 -2.762 -1.702; H -1.572 -3.034 0.010; C 1.988 -3.211 1.087; C 1.148 -2.062 1.629; N 1.295 -0.815 0.917; C 2.591 -0.200 1.068; H 3.055 -2.987 1.139; H 1.815 -4.122 1.664; H 1.739 -3.415 0.044; H 0.094 -2.355 1.610; H 1.400 -1.915 2.692; H 2.853 -0.060 2.128; H 2.601 0.786 0.598; H 3.402 -0.781 0.609; C -1.107 2.806 2.403; C 0.054 2.389 1.511; N -0.340 1.730 0.286; C -0.958 2.609 -0.670; H -1.771 3.511 1.900; H -0.743 3.288 3.313; H -1.699 1.933 2.691; H 0.662 3.279 1.278; H 0.704 1.714 2.076; H -0.315 3.470 -0.906; H -1.924 3.011 -0.333; H -1.151 2.089 -1.613; S 0.751 0.075 -2.529; H -0.501 -0.451 -2.092; H 1.337 -1.128 -2.426"}}, "rates": {"method": "Transition-state theory for this one path, with no tunnelling or recrossing, for a free precursor molecule in 100 Pa of the co-reactant. It's capped where the step or its reverse would outrun the collisions of hard spheres 5 Å across. Where the two bind by over about 90 kJ/mol, most of the precursor can be held as their complex, and reacts more slowly than this. It's the forward rate alone, in the high-pressure limit, so a small molecule at a reactor's pressure can be far slower, and a surface far faster. The rates aren't checked against measurements, and an error of 10 kJ/mol changes one 8-fold at 300 °C. The methods share their entropies, whose error can be tenfold too, and isn't in the spread.", "200 °C": {"log10_of_the_rate_per_s": {"ωB97M-V": 3.0, "PBE0-D3(BJ)": 4.6, "r²SCAN-D4": 4.6, "ωB97M(2)": 2.7, "CCSD(T)": 2.7}, "spread_across_methods_in_powers_of_ten": 1.9, "in_ωB97M-V": {"set_by": "the saddle", "ΔH_kJ_per_mol": -12, "log10_of_the_prefactor_of_exp(−ΔH/RT)_per_s": 1.7}}, "300 °C": {"log10_of_the_rate_per_s": {"ωB97M-V": 2.8, "PBE0-D3(BJ)": 4.1, "r²SCAN-D4": 4.1, "ωB97M(2)": 2.6, "CCSD(T)": 2.5}, "spread_across_methods_in_powers_of_ten": 1.6, "in_ωB97M-V": {"set_by": "the saddle", "ΔH_kJ_per_mol": -11, "log10_of_the_prefactor_of_exp(−ΔH/RT)_per_s": 1.8}}, "400 °C": {"log10_of_the_rate_per_s": {"ωB97M-V": 2.7, "PBE0-D3(BJ)": 3.8, "r²SCAN-D4": 3.8, "ωB97M(2)": 2.5, "CCSD(T)": 2.4}, "spread_across_methods_in_powers_of_ten": 1.4, "in_ωB97M-V": {"set_by": "the saddle", "ΔH_kJ_per_mol": -11, "log10_of_the_prefactor_of_exp(−ΔH/RT)_per_s": 1.8}}}, "species": [{"species": "Al(NEtMe)3", "name": "tris(ethylmethylamido)aluminium", "formula": "C9H24AlN3", "spin": "singlet", "starts_relaxed": {"by the learned potential": 48, "by DFT, until clearly higher": 2}, "in_PBE0-D3(BJ)": {"bonds_to_the_centre": [{"ligand": "NEtMe", "count": 3, "distances_Å": {"Al–N": 1.78}, "bond_order": 0.85, "relaxed_force_constant_N_per_m": 369, "ligand's_intrinsic_charge_e": -0.39}], "angles_degrees": {"N–Al–N": [119, 120, 121]}, "centre's_charge_e": {"intrinsic": 1.17, "Bader": 2.43}, "dipole_moment_D": 0.04, "highest_filled_level_eV": -5.9, "orbital_gap_eV": 5.63, "zero_point_energy_kJ_per_mol": 873.5, "entropy_at_298_K_J_per_mol_K": 578, "strongest_harmonic_infrared_bands_[cm⁻¹,km/mol]": [[1044, 327], [1230, 206], [2961, 243], [2973, 302], [3121, 128]], "atoms_Å": "Al 0.000 0.000 0.000; C -3.598 -1.353 0.358; C -2.723 -0.556 -0.600; N -1.341 -0.981 -0.639; C -1.148 -2.278 -1.240; H -4.620 -0.969 0.355; H -3.210 -1.286 1.377; H -3.642 -2.408 0.084; H -2.758 0.497 -0.307; H -3.159 -0.610 -1.610; H -0.084 -2.503 -1.334; H -1.583 -2.317 -2.249; H -1.600 -3.095 -0.662; C 3.287 0.055 2.126; C 2.741 -0.226 0.734; N 1.418 -0.810 0.706; C 1.367 -2.152 1.233; H 3.401 -0.861 2.709; H 4.270 0.528 2.063; H 2.621 0.722 2.678; H 2.720 0.710 0.167; H 3.448 -0.885 0.205; H 2.064 -2.821 0.706; H 0.363 -2.567 1.122; H 1.616 -2.199 2.300; C 1.643 3.552 0.269; C 0.568 2.652 0.864; N -0.085 1.775 -0.083; C -0.887 2.471 -1.060; H 2.418 2.960 -0.222; H 2.114 4.151 1.051; H 1.230 4.242 -0.468; H 1.018 2.040 1.652; H -0.184 3.285 1.362; H -0.291 3.121 -1.712; H -1.651 3.103 -0.582; H -1.404 1.760 -1.707"}}, {"species": "H2S", "name": "hydrogen sulfide", "formula": "H2S", "smiles": "S", "spin": "singlet"}, {"species": "Al(NEtMe)2(SH)", "name": "bis(ethylmethylamido)(sulfanyl)aluminium", "formula": "C6H17AlN2S", "spin": "singlet", "starts_relaxed": {"by the learned potential": 40, "by DFT, until clearly higher": 3}, "in_PBE0-D3(BJ)": {"bonds_to_the_centre": [{"ligand": "NEtMe", "count": 2, "distances_Å": {"Al–N": 1.772}, "bond_order": 0.88, "relaxed_force_constant_N_per_m": 384, "ligand's_intrinsic_charge_e": -0.37}, {"ligand": "SH", "count": 1, "distances_Å": {"Al–S": 2.196}, "bond_order": 0.99, "relaxed_force_constant_N_per_m": 209, "ligand's_intrinsic_charge_e": -0.3}], "angles_degrees": {"N–Al–N": [123], "N–Al–S": [116, 120]}, "centre's_charge_e": {"intrinsic": 1.05, "Bader": 2.38}, "dipole_moment_D": 1.95, "highest_filled_level_eV": -6.12, "orbital_gap_eV": 5.7, "zero_point_energy_kJ_per_mol": 608.1, "entropy_at_298_K_J_per_mol_K": 508, "strongest_harmonic_infrared_bands_[cm⁻¹,km/mol]": [[649, 91], [1044, 207], [1223, 171], [2975, 142], [2985, 185]], "atoms_Å": "Al 0.000 0.000 0.000; C 2.523 2.835 -0.859; C 2.258 1.354 -1.086; N 1.638 0.675 0.033; C 2.515 0.521 1.171; H 2.962 3.287 -1.750; H 1.595 3.363 -0.627; H 3.215 2.997 -0.032; H 1.621 1.237 -1.967; H 3.208 0.855 -1.333; H 2.800 1.481 1.617; H 3.441 0.000 0.892; H 2.031 -0.064 1.955; C -0.967 1.578 -3.431; C -1.180 1.718 -1.931; N -1.216 0.464 -1.206; C -2.384 -0.334 -1.497; H -1.782 1.031 -3.905; H -0.038 1.044 -3.642; H -0.913 2.561 -3.902; H -2.118 2.267 -1.755; H -0.385 2.343 -1.515; H -2.418 -0.667 -2.541; H -3.311 0.224 -1.300; H -2.400 -1.235 -0.880; S -0.474 -1.488 1.544; H -1.801 -1.323 1.414"}}, {"species": "HNEtMe", "name": "ethylmethylamine", "formula": "C3H9N", "smiles": "CCNC", "spin": "singlet"}], "run_times": ["search over shapes, conformers and spins, with the learned potential OrbMol-v2, 4 runs (3 to 37 atoms): 16 to 404 s each on 4 vCPUs (AMD EPYC).", "PBE0-D3(BJ) relaxations and vibrations, in the DFT code, 2 runs (27 to 37 atoms): 209 to 279 s each on 16 vCPUs (AMD EPYC).", "single points in four functionals, with PBE0's charges and bond orders, in the DFT code, 3 runs (27 to 40 atoms): 83 to 447 s each on 16 vCPUs (AMD EPYC).", "PBE0-D3(BJ) relaxations and vibrations, in the DFT code, 2 runs (3 to 13 atoms): 8 to 25 s each on 4 vCPUs (AMD EPYC).", "single points in four functionals, with PBE0's charges and bond orders, in the DFT code, 2 runs (3 to 13 atoms): 10 to 39 s each on 4 vCPUs (AMD EPYC).", "CCSD(T) in a triple-zeta basis, and MP2 in a quadruple-zeta one, in the DFT code, 2 runs (37 to 40 atoms): 57 to 79 s each on one H200.", "CCSD(T) in a triple-zeta basis, and MP2 in a quadruple-zeta one, in the DFT code (3 atoms): 7 s on 4 vCPUs (AMD EPYC).", "CCSD(T) in a triple-zeta basis, and MP2 in a quadruple-zeta one, in the DFT code (27 atoms): 32 s on one H100.", "CCSD(T) in a triple-zeta basis, and MP2 in a quadruple-zeta one, in the DFT code (13 atoms): 26 s on 8 vCPUs (AMD EPYC).", "search for the saddle point, with the learned potential OrbMol-v2 (40 atoms): 1,985 s on 4 vCPUs (AMD EPYC).", "PBE0-D3(BJ) saddle search and vibrations, in the DFT code (40 atoms): 1,211 s on 16 vCPUs (AMD EPYC)."]}